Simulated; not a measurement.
{"formula": "Er2AlSi2", "space_group": "Immm", "property": "relaxed structure and formation energy", "method": {"name": "r²SCAN", "program": "our DFT code", "known_error": "On compounds of trivalent lanthanides with 4f in the core in our tests, it missed measured volumes by 1.5% and five formation enthalpies by 0.1 eV per atom on average. Its competing phases and elements may have used one too. Put on one zero, their energies agreed within 0.13 meV per atom in nine of ten, but about one magnetic run in fifty ended in another state."}, "notes": ["A learned potential took the relaxation's first steps, and DFT finished it. No distortion of lower symmetry was looked for, except any that an order of spins or orbitals brings, so the crystal may be unstable against one.", "The hull is built from a list of measured and predicted phases of these elements, in the same method. Most of those were relaxed by a learned potential and then loosely by DFT, which in a few left the potential's cell as it was.", "The states at the Fermi level are averaged over about 0.1 eV.", "The formation energy is relative to hcp Er (taken without spin, though weak 5d moments would lower it by about 20 meV per atom), fcc Al and diamond Si.", "Our list of phases has no other structure of this formula, so none was compared.", "Er is calculated as trivalent, with its 4f electrons held in the core, so their moment and levels are left out. Its PAW file is pslibrary's, regenerated with an added f projector that was set by agreement with VASP.", "Holding 4f in the core leaves false steps in formation energy from one lanthanide to the next. The energy above the hull mostly cancels these steps. A frozen 4f shell overstates the lanthanides' contraction. In our r²SCAN tests against measured cells, insulators' volumes were typically 2% too large with Pr or Nd and 1 to 2% too small with Dy to Tm, against 0.5% too large with Y, La or Lu."], "values": {"formation_energy_eV_per_atom": -0.777, "energy_above_hull_meV_per_atom": 0, "band_gap_eV": 0.0, "states_at_fermi_level_per_eV_per_atom": 0.45, "unenhanced_sommerfeld_coefficient_mJ_per_K2_per_mol_of_atoms": 1.07, "density_g_per_cm3": 7.06, "volume_Å3_per_atom": 19.65, "magnetic_order_without_4f_moments": "none", "dimensions_of_bonding": 3, "is_polar": false, "nearest_neighbours_Å": {"Si–Si": 2.38, "Al–Si": 2.6, "Er–Si": 2.96}, "neighbours": {"Er": "6 Si (4 at 2.96 and 2 at 2.98 Å), 4 Al (2 at 3.20 and 2 at 3.36 Å) and 5 Er (4 at 3.54 and 1 at 3.62 Å)", "Al": "4 Si at 2.60 Å and 8 Er (4 at 3.20 and 4 at 3.36 Å)", "Si": "1 Si at 2.38 Å, 2 Al at 2.60 Å and 6 Er (4 at 2.96 and 2 at 2.98 Å)"}, "lowest_mixture_of_other_formulas": [{"formula": "Er3AlSi3", "space_group": "Cmcm", "share_of_atoms": 0.7, "formation_energy_eV_per_atom": -0.814, "structure_is_by_analogy": true}, {"formula": "ErAlSi", "space_group": "Cmcm", "share_of_atoms": 0.3, "formation_energy_eV_per_atom": -0.669, "structure_is_from": "the Materials Project"}], "energy_above_that_mixture_meV_per_atom": -7}, "measured": ["Measured at an unlisted temperature: a = 4.011 Å, b = 5.719 Å and c = 8.529 Å (Kranenberg and Mewis, Zeitschrift für anorganische und allgemeine Chemie 626, 1448, 2000; COD 1526750). The relaxed volume is 0.4% larger. In the measured cell, the relaxed fractional coordinates put every atom within 0.02 Å of its measured place.", "Measured: volume 19.56 Å³/atom (diffraction)."], "structure": {"cell": {"a": 4.039, "b": 5.658, "c": 8.599}, "sites": [["Er", "4i", 0, 0, 0.2893], ["Al", "2b", 0, 0.5, 0.5], ["Si", "4g", 0, 0.2896, 0]], "relaxed_in": "r²SCAN", "before_relaxation": {"source": "a measured one from the Crystallography Open Database", "space_group": "Immm", "cell": {"a": 4.011, "b": 5.719, "c": 8.529}, "sites": [["Er", "4i", 0, 0, 0.2878], ["Al", "2b", 0, 0.5, 0.5], ["Si", "4g", 0, 0.29, 0]]}}, "notes_on_the_results": {"notes": ["The relaxed crystal is itself among the listed phases, one from the Materials Project, and the Materials Project or the COD lists a sample in its space group.", "No lower state came from starting with parallel spins."]}, "run_times": {"relaxation_and_ground_state": ["Our DFT code, r²SCAN single point, 5 runs (5 atoms): from 7 s (320 k-points, light settings) to 11 s (320 k-points, spin-polarised, light settings) on 4 vCPUs (AMD EPYC), summing to 45 s.", "Our DFT code, r²SCAN relaxation, 2 runs (5 atoms): 7 s (576 k-points, 5 steps) and 9 s (864 k-points, 4 steps) on 16 vCPUs (AMD EPYC).", "Our DFT code, r²SCAN single point with band energies (5 atoms, 576 k-points, bands at 331 k-points): 14 s on 4 vCPUs (AMD EPYC).", "Together these used 8.2 vCPU-minutes."]}}